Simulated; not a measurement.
{"formula": "EuSiTeO6", "space_group": "P312", "property": "plasma frequency and Fermi velocity", "method": {"name": "r²SCAN", "program": "The DFT code and BoltzTraP2 26.3.1", "known_error": "In our tests on 28 metals, its plasma frequencies missed the measured ones by 13% in the median and were mostly too high, most of all in the magnets Fe and FeSn, at 1.7 and 2.6 times the measured."}, "notes": ["BoltzTraP2 interpolated the bands from 698 irreducible k-points. The sums over the Fermi surface are at 300 K, without spin–orbit coupling. The plasma frequency is Drude's, unscreened. All electrons are taken to have one mean free path λ, which isn't calculated. Correlations that make electrons heavier are left out.", "r²SCAN puts europium's filled 4f states too high, so the real crystal may be a semiconductor, with no Fermi surface.", "These are the figures of the magnetic order that is given, and can change much with that order.", "The remaining notes are on the crystal's structure and ground state.", "r²SCAN can make the volume of a compound of divalent Eu 5% too small.", "r²SCAN can choose the wrong magnetic order in a metal."], "caution": "The crystal's structure or ground state is in some doubt; see the notes after the results.", "values": {"plasma_frequency_eV": 0.74, "rms_fermi_velocity_1e5_m_per_s": 0.81, "resistivity_times_mean_free_path_1e-16_ohm_m2": 134, "lowest_plasma_frequency_eV": 0.53, "highest_plasma_frequency_eV": 0.82, "resistivity_times_mean_free_path_along_best_axis_1e-16_ohm_m2": 116, "resistivity_times_mean_free_path_along_worst_axis_1e-16_ohm_m2": 194}, "structure": {"cell": {"a": 4.983, "c": 5.33}, "sites": [["Eu", "1a", 0, 0, 0], ["Si", "1d", "1/3", "2/3", 0.5], ["Te", "1f", "2/3", "1/3", 0.5], ["O", "6l", 0.0219, 0.3916, 0.6961]], "relaxed_in": "r²SCAN", "starting_structure": "a calculated one from the Open Quantum Materials Database"}, "ground_state": {"method": "r²SCAN", "program": "dft", "energy_above_hull_meV_per_atom": 100, "magnetic_order": "antiferromagnetic", "kind_of_order_is_decided_in_this_method": false}, "notes_on_the_results": {"notes": ["The plasma frequency is 0.82 eV in the ab plane and 0.53 along c, with a root mean square of 0.74. On their own k-mesh, these sums have 0.40 states per eV and atom at the Fermi level.", "The resistivity times λ is 116 × 10⁻¹⁶ Ω m² in the ab plane and 194 along c, with a harmonic mean of 134.", "The remaining notes are on the crystal's structure and ground state.", "Going by its formulas, the lowest mixture of competing phases holds more trivalent Eu than the crystal does. r²SCAN binds that ion too weakly, and so puts the crystal too low against that mixture.", "The magnetic order is undecided, since the lowest states are too close to rank with confidence.", "r²SCAN puts europium's filled 4f states too high, which often closes a gap. In that functional the crystal's electrons nearly fill whole bands, so the real one may well be a semiconductor.", "Spin–orbit coupling takes the ground state's density of states at the Fermi level from 0.39 to 0.67 per eV per atom. So large a change may come from a sharp peak, and is then unreliable."]}, "run_times": {"this_property": ["r²SCAN single point with band energies, 5 runs (18 atoms, 500 k-points, spin-polarised): from 80 s (bands at 108 k-points) to 3.7 min (bands at 320 k-points) on 16 vCPUs (Intel Xeon), summing to 13 min.", "BoltzTraP2, band interpolation and Boltzmann transport, 3 runs (18 atoms, 18 bands): from 6 s (273 irreducible k-points) to 8 s (108 irreducible k-points) on 4 vCPUs (Intel Xeon), summing to 21 s.", "Together these used 3.6 vCPU-hours."]}}